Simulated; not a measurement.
{"formula": "Cu6InGa", "space_group": "Pmm2", "property": "electric field gradients and quadrupole couplings", "method": {"name": "r²SCAN", "program": "dft", "known_error": "In our tests on 74 crystals, 83 quadrupole couplings of various elements lay typically 10% from the measured ones, and within 25% four times in five, though small ones can be far off."}, "notes": ["Spin–orbit coupling is left out, which can move the gradients at and beside In. In our tests it moved some heavy elements' by next to nothing, and Bi's in Bi₂Se₃ by over half."], "caution": "Some of these results are doubtful; see the notes after them.", "values": {"sites": null}, "structure": {"cell": {"a": 4.249, "b": 5.402, "c": 4.529}, "sites": [["Cu", "1a", 0, 0, 0], ["Cu", "1d", 0.5, 0.5, 0.3733], ["Cu", "2g", 0, 0.2356, 0.5013], ["Cu", "2h", 0.5, 0.2345, 0.8353], ["In", "1b", 0, 0.5, -0.0011], ["Ga", "1c", 0.5, 0, 0.3365]], "relaxed_in": "r²SCAN", "starting_structure": "a calculated one from the Alexandria database"}, "ground_state": {"method": "r²SCAN", "program": "dft", "energy_above_hull_meV_per_atom": 28, "magnetic_order": "none"}, "notes_on_the_results": {"notes": ["The gradients are for atoms at rest. Vzz is the tensor's principal value of largest size, in 10²¹ V/m², and η its asymmetry. C_Q is the size of eQVzz/h, for ⁶³Cu, which has spin 3/2 and Q = −220 mb (Stone, IAEA, INDC(NDS)-0833, 2021). A site's number counts its element's sites in the structure's order. None is given as a value, since a gradient at Cu didn't settle.", "At Cu1, Vzz = ±0.98 and η = 0.99, so ⁶³Cu has C_Q = 5.20 MHz and its NQR line at 3.00 MHz.", "The gradient at Cu2 didn't settle, since its Vzz of about +0.20 changes by 0.10 on a coarser mesh of k-points.", "At Cu3, Vzz = ±0.39 and η = 1.00, so ⁶³Cu has C_Q = 2.07 MHz and its NQR line at 1.20 MHz. A coarser mesh of k-points changes it by 14%.", "At Cu4, Vzz = +1.56 along its bonds to Cu and Ga and η = 0.43, so ⁶³Cu has C_Q = 8.29 MHz and its NQR line at 4.27 MHz.", "By Löwdin's projections, Cu1's d orbitals hold 9.76 electrons, and dxy + dx²−y² − (dxz + dyz)/2 − dz² is 0.00, with z along the axis of Vzz; Cu3's d orbitals hold 9.76 electrons, and dxy + dx²−y² − (dxz + dyz)/2 − dz² is 0.00, with z along the axis of Vzz; Cu4's d orbitals hold 9.76 electrons, and dxy + dx²−y² − (dxz + dyz)/2 − dz² is +0.01, with z along the axis of Vzz. These counts move charge from anions to cations, so they compare only between sites with like neighbours, and to about 0.03 electron. A positive imbalance makes Vzz more positive, but uneven p orbitals, which aren't counted, often outweigh it.", "Vzz at other sites: In −1.17, Ga +1.75.", "At another element's site that isn't called unsure, a coarser mesh of k-points may change the gradient by up to a quarter, or by 0.04 × 10²¹ V/m² where it is small."]}, "run_times": {"this_property": ["r²SCAN single point with electric field gradients, 2 runs (8 atoms): 30 s (1,760 k-points) and 61 s (3,696 k-points) on 16 vCPUs (AMD EPYC).", "r²SCAN single point (8 atoms, 864 k-points): 89 s on 4 vCPUs (Intel Xeon).", "Together these used 30 vCPU-minutes."]}}